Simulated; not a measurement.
{"subject": "Diffusion of one Mo adatom on Pd(100)", "series": ["Adatoms on Pd(100), in which the adatom changes", "Mo adatoms on metals' fcc (100) faces, in which the substrate's metal changes"], "substrate": "The cell has Pd₈₀ and one adatom, in 10.96 × 10.96 Å at 90°, and is 23.2 Å high. It was cut from the fcc crystal (a = 3.875 Å in PBEsol), with close-packed rows along x, and its lowest 32 atoms are held. The clean slab was relaxed in each semilocal method, also from one random shake, which found nothing lower by over 0.02 eV. No other reconstruction was tried, whatever the real face does.", "method": {"PBEsol": "Plane-wave PAW in the DFT code, with a cutoff of 420 eV (the middle of a smooth one), 3 × 3 k-points centred on Γ, Gaussian smearing of 0.15 eV extrapolated to zero, and a dipole correction. Spin is collinear, with a free moment. Each site and saddle is converged to 0.03 eV/Å on DFT's own forces, and each saddle's DFT curvature along its path is negative or nearly zero, unless a doubt says otherwise. Forces had an SCF tolerance of 1e-6 eV an atom, which is looser than the default. Each energy had the default, and the program's search for lower electronic states. In a magnetic slab that search keeps the order of the slab's moments.", "r²SCAN+rVV10": "Converged in the same way at its own lattice constant (+0.4%), with a cutoff of 450 eV. Its points began at PBEsol's, and it had no search of its own for other sites or paths.", "RPBE": "Converged in the same way at its own lattice constant (+2.7%), with a cutoff of 420 eV. Its points began at PBEsol's, and it had no search of its own for other sites or paths.", "search": "The learned potential PET-MAD-S v1.6.0, corrected to this case's 15 PBEsol points, proposed the structures. From 5 unlike places it found 1 site and traced 1 path between sites, and 2 exchanges with one surface atom, of which DFT followed the lowest if it came within about 0.6 eV of the hops. Every energy here is DFT's, but which sites a saddle joins, and the stability of each point in other directions, rest on that corrected potential.", "left_out": "The energies have no zero-point or thermal part, and no spin–orbit coupling. The cell is neutral, and the surface has no defects but those named."}, "known_errors": ["Against 87 measured barriers on flat faces, mostly of metals, r²SCAN+rVV10's median error is 26% (0.08 eV), more often too high than too low, which misses our mark of 20%. Between cases that share an adatom or a substrate and differ by over 0.1 eV, it has the right order in 169 of 186 pairs, with a mean error of 47% of the mean difference. The measurements have errors too, and those of different laboratories sometimes differ severalfold. On the 67 that all three have, the median errors are 25% in r²SCAN+rVV10, 26% in PBEsol and 19% in RPBE.", "Against 26 measured adsorption energies of metal atoms, nearly all on metals, r²SCAN+rVV10's median error is 26% (0.53 eV; always guessing the measured median gives 15%), and it binds too strongly in 21. That misses our mark of 10%.", "A harder search from other starts, begun on another potential, was made for 24 random cases of this sort. It changed none of 31 barriers by over 0.03 eV, and 2 more had a value in only one of the searches. Rearranged structures are only met by chance, and it met one over 0.1 eV below the usual search's lowest in 1 of those cases. In one its lowest site was 1.6 eV (20%) higher.", "In 15 random cases on flat metals, two more layers with a finer k-mesh and more vacuum changed barriers by a mean of 0.01 eV (2% of their mean size) and at most 0.03 eV, and adsorption energies by a mean of 0.04 eV (1% or less of their mean size) and at most 0.14 eV. In 1 case the larger cell gave no barrier. In one more the two cells' lowest sites were unlike structures, 2.8 eV apart.", "In 11 random cases on flat metals, a wider cell changed barriers by a mean of 0.01 eV (3% of their mean size) and at most 0.07 eV, and adsorption energies by a mean of 0.04 eV (1% of their mean size) and at most 0.11 eV. In one more the two cells' lowest sites were unlike structures, 1.1 eV apart."], "meanings": "An adsorption energy is from the clean slab and the free atom, and is negative where the atom binds. A barrier for hopping is the highest saddle on the lowest route that was found from the adatom's lowest site to a copy of it, less that site's energy. A structure counts as rearranged, and not as a site, if an atom of the slab has left its place, or if the adatom lies over 2 Å below where it would touch the slab from above (by covalent radii). In an exchange the adatom takes a surface atom's place, and that atom becomes the adatom. Its barrier also counts from the lowest site.", "doubts": ["Some of these results are doubtful; see the notes after them."], "energies_eV": {"barrier for hopping, in the easiest direction": {"PBEsol": 1.859, "r²SCAN+rVV10": 1.423, "RPBE": 1.541}, "barrier for exchange with a surface atom": {"PBEsol": 0.16, "r²SCAN+rVV10": 0.172, "RPBE": 0.033}, "adsorption energy": {"PBEsol": -5.866, "r²SCAN+rVV10": -4.578, "RPBE": -4.335}, "energy after an exchange, from the adatom's lowest site": {"PBEsol": -1.331}, "adsorption energy in the rearranged structure": {"PBEsol": -7.197}}, "agreement_between_methods": ["The barrier for hopping spans 0.436 eV among these 3 methods, or 27% of their mean size.", "The adsorption energy spans 1.531 eV among these 3 methods, or 31% of their mean size.", "Of the easiest hop and exchange, exchange is lower in PBEsol, r²SCAN+rVV10 and RPBE.", "They agree on the sign of each energy that more than one of them gives."], "rates_per_second": {"about": "At 25, 100, 250 and 400 °C, for crossing one copy of that saddle from the site that its barrier counts from, by transition-state theory with no tunnelling or recrossing. Every method takes PBEsol's prefactors, which treat the adatom alone, on a held slab, as a quantum harmonic oscillator. The prefactors haven't been checked against measurements, and an error of 0.1 eV in a barrier changes a rate 49-fold at 25 °C and 5.6-fold at 400 °C.", "hopping, in the easiest direction": {"prefactor": "5.7e12, 5.6e12, 5.6e12, 5.6e12 (from vibrations of 4.7, 6.1 and 6.1 THz at the site, and 5.5 and 5.8 THz across the saddle)", "PBEsol": "2.2e-19, 4.4e-13, 6.9e-6, 6.7e-2", "r²SCAN+rVV10": "5.1e-12, 3.4e-7, 1.1e-1, 1.2e2", "RPBE": "5.1e-14, 8.7e-9, 8.0e-3, 1.6e1", "fastest_over_slowest": "2.3e7, 7.7e5, 1.6e4, 1.8e3"}, "exchange with a surface atom": {"prefactor": "5.7e12, 5.6e12, 5.6e12, 5.6e12 (assumed to be that for hopping in the easiest direction, so these rates may be tenfold off or more)", "note": "The barrier is under 3 kT from 25 °C in RPBE, and from 400 °C in PBEsol and r²SCAN+rVV10. The motion is then no longer by separate hops, and the rate is only a scale.", "PBEsol": "1.1e10, 3.9e10, 1.6e11, 3.5e11", "r²SCAN+rVV10": "7.1e9, 2.7e10, 1.2e11, 2.9e11", "RPBE": "1.6e12, 2.0e12, 2.7e12, 3.1e12", "fastest_over_slowest": "2.2e2, 75, 22, 11"}}, "routes_in_PBEsol": {"barrier for hopping, in the easiest direction": "Routes of this height span the whole plane. On the corrected potential one of them has 1 move, of 2.7 Å, and advances by (0.0, 2.7) Å.", "barrier for exchange with a surface atom": "On the corrected potential the Pd atom that is pushed out ends 3.5 Å from where the adatom was."}, "sites_and_saddles_in_PBEsol": {"lowest site": {"place": "a fourfold hollow", "nearest_neighbours_A": "4 Pd at 2.34, 1 Pd at 2.58", "height_over_the_clean_slab's_outermost_atom_A": 0.9, "most_displaced_atom_of_the_slab": "Pd, by 0.31 Å", "adatom's_Bader_charge_e": 0.9, "adatom's_Hirshfeld_moment_muB": 0.0, "change_in_the_work_function_eV": -0.3, "atoms_around_the_adatom_A": "Mo 0.00 0.00 0.00; Pd -1.56 -1.56 -0.76; Pd -1.56 1.56 -0.76; Pd 1.56 1.56 -0.76; Pd 1.56 -1.56 -0.76; Pd 0.00 0.00 -2.58; Pd -2.73 0.00 -2.76; Pd 0.00 -2.73 -2.76; Pd 0.00 2.73 -2.76; Pd 2.73 0.00 -2.76"}, "saddle of the hop": {"energy_over_the_lowest_site_eV": 1.859, "place": "a bridge", "nearest_neighbours_A": "2 Pd at 2.26", "height_over_the_clean_slab's_outermost_atom_A": 1.47, "most_displaced_atom_of_the_slab": "Pd, by 0.29 Å", "adatom's_Bader_charge_e": 0.76, "adatom's_Hirshfeld_moment_muB": 1.85, "cell's_moment_muB": 0.6, "change_in_the_work_function_eV": -0.49, "adatom's_rough_share_of_the_motion_along_the_path": 0.9, "atoms_around_the_adatom_A": "Mo 0.00 0.00 0.00; Pd 1.65 0.00 -1.54; Pd -1.65 0.00 -1.54; Pd 1.37 -2.69 -1.37; Pd -1.37 2.69 -1.37; Pd 1.37 2.69 -1.37; Pd -1.37 -2.69 -1.37; Pd 0.00 1.36 -3.31; Pd 0.00 -1.36 -3.31"}, "saddle of the exchange": {"energy_over_the_lowest_site_eV": 0.16, "nearest_neighbours_A": "1 Pd at 2.29, 2 Pd at 2.33, 1 Pd at 2.37, 1 Pd at 2.40", "height_over_the_clean_slab's_outermost_atom_A": 0.45, "most_displaced_atom_of_the_slab": "Pd, by 0.79 Å", "adatom's_Bader_charge_e": 0.97, "adatom's_Hirshfeld_moment_muB": 0.0, "change_in_the_work_function_eV": -0.05, "adatom's_rough_share_of_the_motion_along_the_path": 0.45, "atoms_around_the_adatom_A": "Mo 0.00 0.00 0.00; Pd -1.62 -1.62 0.00; Pd -1.41 1.85 -0.21; Pd 1.85 -1.41 -0.21; Pd 0.22 0.21 -2.35; Pd 1.69 1.68 -0.29; Pd -2.47 0.20 -2.20; Pd 0.20 -2.47 -2.20; Pd 0.20 2.91 -2.30; Pd 2.92 0.20 -2.30"}, "end of the exchange": {"energy_over_the_lowest_site_eV": -1.331, "nearest_neighbours_A": "1 Pd at 2.43, 1 Pd at 2.52, 2 Pd at 2.57, 2 Pd at 2.60, 1 Pd at 2.62, 2 Pd at 2.73", "height_over_the_clean_slab's_outermost_atom_A": -0.19, "most_displaced_atom_of_the_slab": "Pd, by 2.32 Å, with its neighbours 1 Mo at 2.43, 2 Pd at 2.63 Å", "place": "in the place of the atom that it pushed out", "adatom's_Bader_charge_e": 1.08, "adatom's_Hirshfeld_moment_muB": 0.0, "change_in_the_work_function_eV": -0.26, "atoms_around_the_adatom_A": "Mo 0.00 0.00 0.00; Pd -1.08 1.08 1.89; Pd -1.33 1.33 -1.67; Pd -1.33 -1.39 -1.70; Pd 1.39 1.33 -1.70; Pd 0.03 -2.59 0.27; Pd 2.59 -0.03 0.27; Pd 1.40 -1.40 -1.72; Pd -2.72 -0.11 0.21; Pd 0.11 2.72 0.21; Pd 0.03 -0.03 -3.66; Pd -2.68 2.68 0.27; Pd -2.72 -2.81 0.22; Pd 2.81 2.72 0.22; Pd 2.78 -2.78 0.23"}}, "clean_surface": {"work_function_eV": {"PBEsol": 5.24, "r²SCAN+rVV10": 5.14, "RPBE": 4.89}, "top_layer's_d_band_centre_from_the_Fermi_level_eV": {"PBEsol": {"Pd": -1.73}}, "largest_Hirshfeld_moment_of_an_atom_muB": {"PBEsol": 0.0, "r²SCAN+rVV10": 0.47, "RPBE": 0.32}}, "free_atom": {"moment_muB": {"PBEsol": 6.0, "r²SCAN+rVV10": 6.0, "RPBE": 6.0}}, "notes_on_the_results": {"doubts": ["The search met a structure in which the atom has gone beneath the surface, or displaced or reacted with its atoms, and which is 1.33 eV lower in PBEsol. So any barriers are those of a metastable adatom. In PBEsol that structure is the exchange's end.", "For the lowest site and saddle of the exchange, the program warned in RPBE that it couldn't confirm the electronic state as the lowest.", "The methods give the adatom unlike spins at its lowest site, with 0.0 μB in PBEsol, 1.3 μB in r²SCAN+rVV10 and 0.1 μB in RPBE.", "The clean slab is magnetic in r²SCAN+rVV10 (up to 0.47 μB on an atom) and RPBE (up to 0.32 μB on an atom), but not in PBEsol. That magnetism may be an error of the functional, which its values then carry."]}, "run_times": ["r²SCAN+rVV10 relaxation of a bulk metal in the DFT code (1 atoms): 9 s on 8 vCPUs (AMD EPYC).", "r²SCAN+rVV10 relaxation of a clean slab (80 atoms): 1,175 s on 16 vCPUs (AMD EPYC).", "PBEsol relaxation of a bulk metal in the DFT code (1 atoms): 7 s on 8 vCPUs (AMD EPYC).", "PBEsol relaxation of a clean slab, 2 runs (80 atoms): 53 to 284 s each on 16 vCPUs (AMD EPYC).", "search for sites and paths on the learned potential PET-MAD-S v1.6.0 (81 atoms): 419 s on 8 vCPUs (AMD EPYC).", "PBEsol single points that steer the search in the DFT code, 2 runs (81 atoms): 170 to 269 s each on 16 vCPUs (AMD EPYC, Intel Xeon).", "search for sites and paths on the learned potential PET-MAD-S v1.6.0, corrected to the DFT points so far, 2 runs (81 atoms): 493 to 669 s each on 8 vCPUs (AMD EPYC).", "PBEsol points that settle a minimum, and its search for lower states, in the DFT code, 2 runs (81 atoms): 523 to 537 s each on 16 vCPUs (AMD EPYC, Intel Xeon).", "PBEsol points that settle a saddle, and its search for lower states, in the DFT code, 2 runs (81 atoms): 729 to 802 s each on 16 vCPUs (AMD EPYC, Intel Xeon).", "PBEsol single point of a clean slab, with the search for lower states, in the DFT code (80 atoms): 264 s on 16 vCPUs (AMD EPYC).", "PBEsol states of a free atom in the DFT code (1 atoms): 10 s on 8 vCPUs (AMD EPYC).", "PBEsol single points for the adatom's vibrations in the DFT code, 2 runs (81 atoms): 322 to 491 s each on 16 vCPUs (AMD EPYC, Intel Xeon).", "r²SCAN+rVV10 single point of a clean slab, with the search for lower states, in the DFT code (80 atoms): 378 s on 16 vCPUs (AMD EPYC).", "r²SCAN+rVV10 states of a free atom in the DFT code (1 atoms): 25 s on 8 vCPUs (AMD EPYC).", "r²SCAN+rVV10 points that settle a minimum, and its search for lower states, in the DFT code (81 atoms): 2,219 s on 16 vCPUs (Intel Xeon).", "r²SCAN+rVV10 points that settle a saddle, and its search for lower states, in the DFT code, 2 runs (81 atoms): 881 to 1,274 s each on 16 vCPUs (AMD EPYC).", "RPBE relaxation of a bulk metal in the DFT code (1 atoms): 12 s on 8 vCPUs (AMD EPYC).", "RPBE relaxation of a clean slab, 2 runs (80 atoms): 61 to 484 s each on 16 vCPUs (AMD EPYC).", "RPBE single point of a clean slab, with the search for lower states, in the DFT code (80 atoms): 442 s on 16 vCPUs (AMD EPYC).", "RPBE states of a free atom in the DFT code (1 atoms): 9 s on 8 vCPUs (AMD EPYC).", "RPBE points that settle a minimum, and its search for lower states, in the DFT code (81 atoms): 2,328 s on 16 vCPUs (Intel Xeon).", "RPBE points that settle a saddle, and its search for lower states, in the DFT code, 2 runs (81 atoms): 628 to 1,355 s each on 16 vCPUs (AMD EPYC)."]}